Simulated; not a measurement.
{"formula": "Ni5GeO4(BO3)2", "space_group": "Pmc2_1", "property": "magnetic ground state among collinear orders", "method": {"name": "r²SCAN+U (U = 2.4 eV on Ni)", "program": "dft", "known_error": "On oxides and halides with a U in our tests, it told rightly whether a magnet has a net moment or is an antiferromagnet in 158 of 184, missed measured ordered moments by 0.3 μB on average, and gave an order to 10 of 11 that really have none. Its competing phases and elements may have used any of our builds. Put on one zero, their energies agreed within 0.13 meV per atom in nine of ten, but about one magnetic run in fifty ended in another state."}, "notes": ["The moments are spins alone, and a site's is that within a sphere whose radius is about 0.4 of its atom's shortest bond.", "A label such as Ni1 counts that element's sites, in the structure's order.", "In our tests on oxides of divalent Mn or Ni, the gap in r²SCAN with a U was mostly too narrow, by up to 1.8 eV."], "caution": "Some of these results are doubtful; see the notes after them.", "structure": {"cell": {"a": 2.96, "b": 9.333, "c": 12.108}, "sites": [["Ni", "2a", 0, 0.2387, 0], ["Ni", "2a", 0, 0.2444, 0.2863], ["Ni", "2a", 0, 0.2414, 0.5656], ["Ni", "2b", 0.5, 0.0156, 0.3988], ["Ni", "2b", 0.5, 0.2343, 0.7875], ["Ge", "2b", 0.5, 0.4924, 0.1686], ["B", "2b", 0.5, 0.0268, 0.1446], ["B", "2b", 0.5, 0.4888, 0.422], ["O", "2a", 0, 0.1332, 0.859], ["O", "2a", 0, 0.152, 0.4275], ["O", "2a", 0, 0.3682, 0.1403], ["O", "2a", 0, 0.3789, 0.7019], ["O", "2b", 0.5, 0.0992, 0.0464], ["O", "2b", 0.5, 0.1046, 0.2408], ["O", "2b", 0.5, 0.1226, 0.6444], ["O", "2b", 0.5, 0.3668, 0.9236], ["O", "2b", 0.5, 0.4125, 0.3218], ["O", "2b", 0.5, 0.4145, 0.5227]], "relaxed_in": "r²SCAN+U (U = 2.4 eV on Ni)", "starting_structure": "a calculated one from the Materials Project"}, "values": {"magnetic_order": "ferrimagnetic", "kind_of_order_is_decided_in_this_method": false, "net_moment_μB_per_formula_unit": 2.0, "magnetisation_T": 0.14, "site_moments_μB": {"Ni1": 1.68, "Ni2": -1.65, "Ni3": 1.63, "Ni4": -1.66, "Ni5": 1.63, "O1": 0.14, "O2": -0.1, "O4": 0.06, "O6": -0.08, "O7": 0.1, "O8": 0.07, "O9": -0.04, "O10": 0.04}, "list_of_orders": [{"order": "the ground state's order (spins opposed in all of the Ni4–Ni5 pairs at 2.70 Å, none of the Ni2–Ni4 pairs at 2.94 Å, none of the Ni1–Ni5 pairs at 2.98 Å, all of the Ni4–Ni5 pairs at 4.01 Å and none of the Ni1–Ni3 pairs at 4.91 Å)", "energy_meV_per_magnetic_atom": -21}, {"order": "spins opposed in all of the Ni4–Ni5 pairs at 2.70 Å, none of the Ni2–Ni4 pairs at 2.94 Å, none of the Ni1–Ni5 pairs at 2.98 Å, all of the Ni4–Ni5 pairs at 4.01 Å and all of the Ni1–Ni3 pairs at 4.91 Å", "energy_meV_per_magnetic_atom": -21}, {"order": "spins opposed in all of the Ni4–Ni5 pairs at 2.70 Å, half of the Ni2–Ni4 pairs at 2.94 Å, none of the Ni1–Ni5 pairs at 2.98 Å, all of the Ni4–Ni5 pairs at 4.01 Å and half of the Ni1–Ni3 pairs at 4.91 Å", "energy_meV_per_magnetic_atom": -21}, {"order": "parallel spins", "energy_meV_per_magnetic_atom": 0}]}, "ground_state": {"method": "r²SCAN+U", "program": "dft", "energy_above_hull_meV_per_atom": 48}, "notes_on_the_results": {"notes": ["By their coarse meshes of k-points, the list's energies can be several meV off.", "The magnetic order is undecided, since the lowest states are too close to rank with confidence. One of them has opposed spins and no net moment, and the values are for another. Spins are opposed in all of the Ni4–Ni5 pairs at 2.69 Å and in none of the Ni2–Ni4 pairs at 2.93 Å. The pairs that O bridges at over 140° are Ni–O–Ni at 4.00 Å (164°), all opposed.", "This is the lowest state found from 70 collinear starts. The list's distances and energies, per Ni, are from rougher runs with fewer k-points, on the structure relaxed from parallel spins. With the two compared states relaxed and with the full k-points, this state lies 22 meV per Ni below parallel spins. The list leaves out further states, from −20 up."]}}